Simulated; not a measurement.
{"formula": "LiSn2As2", "space_group": "R-3m", "property": "relaxed structure and ground state", "method": {"name": "RPBE", "program": "dft", "in_general": "The crystal is relaxed with density functional theory in a plane-wave PAW code, using RPBE, a GGA functional, with spin. DFT starts from a learned potential's guess (PET-MAD or PET-OMat) where that lies near the starting structure, and from the starting structure too where the guess goes far. A few collinear magnetic orders are tried wherever a moment survives, and the relaxation keeps the starting symmetry unless such an order lowers it. All this is at 0 K, for perfectly ordered crystals, without zero-point energy, spin–orbit coupling, a Hubbard U or long-range dispersion forces.", "caveats": ["The real crystal has Sn in place of some of this Li. This is the ideal LiSn₂As₂."]}, "values": {"volume_Å3_per_atom": 25.17, "density_g_per_cm3": 5.2, "formation_energy_eV_per_atom": -0.209, "band_gap_eV": 0.0, "magnetic_order": "none"}, "structure": {"cell": {"a": 4.076, "c": 26.24}, "sites": [["Li", "3a", 0, 0, 0], ["Sn", "6c", 0, 0, 0.2155], ["As", "6c", 0, 0, 0.3975]], "relaxed_in": "RPBE", "starting_structure": "a calculated one, made by putting other elements into a structure from the Materials Project or the Crystallography Open Database and relaxing it with the learned potential PET-OMat", "before_relaxation": {"space_group": "R-3m", "cell": {"a": 4.015, "c": 26.041}, "sites": [["Li", "3a", 0, 0, 0], ["Sn", "6c", 0, 0, 0.2144], ["As", "6c", 0, 0, 0.3977]]}}, "notes_on_the_results": {"notes": ["Relaxed LiSn₂As₂: space group R-3m, 5 atoms in the primitive cell, 25.17 Å³ per atom, 5.20 g/cm³", "Neighbours: Li has 6 As at 2.89 Å [LiAs₆ octahedron]. Sn has 3 As at 2.74 Å and 3 Sn at 3.48 Å. As has 3 Sn at 2.74 Å and 3 Li at 2.89 Å. The shortest Li–Sn distance is 3.89 Å.", "The strongest bonds, judged by their lengths, form layers, and the shortest contact between those is Sn–Sn at 3.48 Å.", "Formation energy: −0.209 eV per atom, from bcc Li (space group Im-3m), grey Sn (space group Fd-3m) and grey As (space group R-3m).", "Magnetism: no moments survive from a start with parallel spins.", "Band gap (RPBE): none, so it is a metal. The density of states at the Fermi level, averaged over about 0.1 eV, is 0.35 per eV per atom."]}, "run_times": {"this_calculation": ["The learned potential PET-MAD, first guess at the structure, which DFT may not use (5 atoms): 10 s on 4 vCPUs (Intel Xeon).", "RPBE single point, 3 runs (5 atoms): from 4 s (338 k-points, light settings) to 5 s (338 k-points, spin-polarised, light settings) on 4 vCPUs (AMD EPYC), summing to 14 s.", "RPBE relaxation, 2 runs (5 atoms): 11 s (392 k-points, 8 steps) and 24 s (784 k-points, 6 steps) on 4 vCPUs.", "RPBE single point with band energies (5 atoms, 432 k-points, bands at 208 k-points): 10 s on 4 vCPUs (AMD EPYC).", "Together these used 4.6 vCPU-minutes."]}}